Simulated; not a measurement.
{"formula": "V4FeRu5", "space_group": "P4/mmm", "property": "electric field gradients and quadrupole couplings", "method": {"name": "r²SCAN", "program": "dft", "known_error": "In our tests on 74 crystals, none a known magnet or with a U, 83 quadrupole couplings lay typically 10% from the measured ones, but small ones can be far off, and in four salts with nearly degenerate d orbitals Fe's Mössbauer splittings were mostly 1.6 to 3 times too large."}, "notes": ["The gradients are for atoms at rest. Vzz is the tensor's principal value of largest size. A coupling is the size of eQVzz/h, for the isotope's tabulated quadrupole moment Q (Stone, IAEA, INDC(NDS)-0833, 2021). A site's number counts its element's sites in the structure's order.", "The gradients are those of the magnetic state, whose order, uneven filling of the orbitals or slight distortion can give a site a gradient or an asymmetry that the structure's symmetry forbids. Where it makes a site's atoms differ, the largest is given. An NQR line leaves out the hyperfine field of that order, which would split it.", "The remaining notes are on the crystal's structure and ground state.", "r²SCAN puts the magnetic metals Cr, Fe and Co too low in energy beside many of their compounds, so one that has been made can seem unstable, most of all where that element is among its competing phases.", "r²SCAN can give a metal moments that are too large, or that the real one lacks, and can choose the wrong order."], "caution": "Some of these results are doubtful; see the notes after them.", "structure": {"cell": {"a": 3, "c": 14.861}, "sites": [["V", "2g", 0, 0, 0.1945], ["V", "2g", 0, 0, 0.399], ["Fe", "1a", 0, 0, 0], ["Ru", "1d", 0.5, 0.5, 0.5], ["Ru", "2h", 0.5, 0.5, 0.1022], ["Ru", "2h", 0.5, 0.5, 0.3004]], "relaxed_in": "r²SCAN", "starting_structure": "a calculated one from the Alexandria database"}, "values": {"sites": {"V1": {"Vzz_1e21_V_per_m2": 0.66, "asymmetry": 0.0, "Vzz_axis": "along c", "isotope": "51V", "quadrupole_coupling_size_MHz": 0.836, "highest_NQR_line_MHz": 0.179}, "V2": {"Vzz_1e21_V_per_m2": 0.22, "asymmetry": 0.0, "Vzz_axis": "along c", "isotope": "51V", "quadrupole_coupling_size_MHz": 0.272, "highest_NQR_line_MHz": 0.058}, "Fe": {"Vzz_1e21_V_per_m2": 0.37, "asymmetry": 0.0}, "Ru1": {"Vzz_1e21_V_per_m2": -1.38, "asymmetry": 0.0, "isotope": "101Ru", "quadrupole_coupling_size_MHz": 15.3, "highest_NQR_line_MHz": 4.6}, "Ru2": {"Vzz_1e21_V_per_m2": -1.29, "asymmetry": 0.0, "isotope": "101Ru", "quadrupole_coupling_size_MHz": 14.4, "highest_NQR_line_MHz": 4.32}, "Ru3": {"Vzz_1e21_V_per_m2": -1.11, "asymmetry": 0.0, "isotope": "101Ru", "quadrupole_coupling_size_MHz": 12.3, "highest_NQR_line_MHz": 3.7}}}, "ground_state": {"method": "r²SCAN", "program": "dft", "energy_above_hull_meV_per_atom": 8, "magnetic_order": "ferrimagnetic"}, "notes_on_the_results": {"notes": ["At V2, a coarser mesh of k-points changes the gradient by 11%.", "By Löwdin's projections, V1's d orbitals hold 3.81 electrons, and dxy + dx²−y² − (dxz + dyz)/2 − dz² is +0.05, with z along the axis of Vzz; V2's d orbitals hold 3.80 electrons, and dxy + dx²−y² − (dxz + dyz)/2 − dz² is +0.01, with z along the axis of Vzz. These counts move charge from anions to cations, so they compare only between sites with like neighbours, and to about 0.03 electron. A positive imbalance makes Vzz more positive, but uneven p orbitals, which aren't counted, often outweigh it.", "At Fe, Ru1, Ru2 and Ru3, a coarser mesh of k-points may change the gradient by up to a quarter, or by 0.04 × 10²¹ V/m² where it is small."]}, "run_times": {"this_property": ["r²SCAN single point with electric field gradients, 2 runs (10 atoms, spin-polarised): 56 s (1,350 k-points) and 1.7 min (2,888 k-points) on 16 vCPUs (AMD EPYC).", "r²SCAN single point (10 atoms, 676 k-points, spin-polarised): 1.9 min on 4 vCPUs (AMD EPYC).", "Together these used 49 vCPU-minutes."]}}